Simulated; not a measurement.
{"formula": "RbBa2Mg2F9", "space_group": "R3m", "property": "orbital make-up of the electronic states", "method": {"name": "r²SCAN, with Löwdin's projections of the states", "program": "our DFT code", "known_error": "In our tests on 61 crystals, our DFT code and VASP agreed within 0.05 eV on a centre and 1 point on a share nine times in ten, but another choice of orbitals often changes a share by 10 to 60% of itself, and typically moves a centre by 0.1 eV, or by 0.3 for an early metal's d and 0.7 for a metal's p."}, "notes": ["Our DFT code projects the states on free atoms' orbitals, made orthogonal by Löwdin's method, and our own script averages over energy, so counts and shares are approximate.", "A shell's centre is the mean energy of the middle 80% of its filled states, over all its element's atoms, and its marks are the means around their 10% and 90% points. Its count includes its share of the bonds, so a formally empty shell has one too.", "What a shell has below the lowest energy that is counted, as in the 2s bands of N, O and F, is left out, so its count can be short.", "Energies are from the valence-band top, and states are counted down to −12 eV, or −17 for Rb 4p and Ba 5p. A shell may have gaps between its marks, so its centre is a mean and needn't be a level. Weight in a distant band can pull a mark far out, and the centre too.", "The shares of the highest filled and the lowest empty state are means over any states that are degenerate with them. Those within 0.3 eV can differ, since a flatter band nearby can outweigh that state.", "The empty d shell of Ba is projected on for the shares, and not for the counts.", "The d shell of Ba is wide enough to take in part of the neighbours' states, so its weight in the filled states can be too high.", "These states are calculated without spin–orbit coupling, which would split Ba 5p and Rb 4p.", "The remaining notes are on the crystal's structure and ground state.", "The gap of a halide in r²SCAN is typically 25 to 35% too narrow, by our tests."], "caution": "Some of these results are doubtful; see the notes after them.", "structure": {"cell": {"a": 5.774, "c": 20.891}, "sites": [["Rb", "3a", 0, 0, 0], ["Ba", "3a", 0, 0, 0.2129], ["Ba", "3a", 0, 0, 0.4174], ["Mg", "3a", 0, 0, 0.6056], ["Mg", "3a", 0, 0, 0.8226], ["F", "9b", 0.1632, 0.8368, 0.5444], ["F", "9b", 0.164, 0.836, 0.3166], ["F", "9b", 0.1667, 0.8333, 0.7763]], "relaxed_in": "r²SCAN", "starting_structure": "a calculated one, made by putting other elements into a structure from the Materials Project or the Crystallography Open Database and relaxing it with the learned potential PET-OMat"}, "values": {"filled_shells": {"Rb 4p": {"electrons_per_atom": 6.0, "centre_eV": -6.56, "lower_mark_eV": -6.6, "upper_mark_eV": -6.1}, "Ba 5p": {"electrons_per_atom": 5.9, "centre_eV": -8.56, "lower_mark_eV": -8.8, "upper_mark_eV": -7.4}, "F 2p": {"electrons_per_atom": 5.8, "centre_eV": -1.1, "lower_mark_eV": -2.5, "upper_mark_eV": -0.2}}, "shares_within_0.3_eV_of_the_valence_band_top_percent": {"F 2p": 98, "Ba 5d": 1, "the rest": 2}, "shares_within_0.3_eV_of_the_conduction_band_bottom_percent": {"Ba 5d": 7, "F 2p": 2, "the rest": 91}, "shares_of_the_highest_filled_state_percent": {"F 2p": 98, "the rest": 1}, "shares_of_the_lowest_empty_state_percent": {"Ba 5d": 5, "F 2p": 1, "the rest": 94}}, "ground_state": {"method": "r²SCAN", "program": "our DFT code", "energy_above_hull_meV_per_atom": 11, "magnetic_order": "none"}, "notes_on_the_results": {"notes": ["The highest energy at which Rb 4p holds most of the states is −6.45 eV, and the next band begins 2.80 eV above that. The highest energy at which Ba 5p holds most of the states is −8.25 eV, and the next band begins 1.55 eV above that.", "The rest of the states lies in shells that aren't named, such as most elements' outer s, or in no orbital, as between the atoms. At the conduction-band bottom it is so large that the named shells are a poor description. Most metals' empty p shells aren't projected on, so their neighbours' counts and shares take in part of that weight."]}, "run_times": {"this_property": ["Our DFT code, r²SCAN single point with density of states, 2 runs (14 atoms, 5×5×5 k-mesh, 12×12×12 k-mesh for the density of states): 50 to 57 s each on 16 vCPUs (Intel Xeon).", "Of these, the runs added for the analysis of the shells (methods run: r²SCAN) used 13 vCPU-minutes.", "Of these, the runs added for the analysis of the band edges (methods run: r²SCAN) used 15 vCPU-minutes.", "A calculation may also rest on runs that weren't added for it."]}}